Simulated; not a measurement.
{"series": "On the fivefold site of the (01-12) face of a trifluoride of corner-sharing octahedra, a metal atom takes 1 I in exchange for the surface's halide", "what_changes": "the compound", "about": "These values are gathered from the members' own records, and the series may have further members that aren't given here. A pair of members is compared in the methods that have both. The methods disagree on it if two put it in opposite orders, each by more than any stated margin, and it's otherwise too close to tell if one is within that margin. Signs are counted likewise. A percentage is null where the mean size is within the margin. Agreement between methods doesn't show that they're right.", "quantities": [{"quantity": "the energy to take up the last ligand from its acid, in eV", "methods_and_checks": ["A model of a step in thermal atomic layer etching. Materials and reagents are varied systematically, so this pair needn't be a known or workable etch. Each value is the energy of its equation's right side less the left, so a large positive one is a very unfavourable step. What isn't in square brackets is a gas. Each gas is the one written molecule, though some would condense or form dimers, as those of Al and Ga do strongly. Plane-wave PAW DFT, with no zero-point terms. Learned potentials proposed the structures, r²SCAN+rVV10 converged them, and any other method is a single point on those. RPBE has no dispersion term, so can put a state that dispersion binds, as it does a large adsorbed molecule, far too high. This sort missed our check against the temperatures at which chlorosilanes and TiCl₄ begin to etch fluoride powders, which tests only an order. Over 17 cases, the energy of an atom's whole removal from one flat face in r²SCAN+rVV10 put 28 of 38 like pairs (74%) in the measured order, where the mark was 75% and chance gives 50%. Those cases rest on seven slabs, and no other ligand or sort of surface was tested. With two or more ligands on the atom, one search alone can miss a far lower form. "], "members": [{"member": "AlF₃", "note": "[surface] + HI → [Al with 1 I] + HF. With 1 I, that I has taken the place of a neighbouring Al's terminal F, and only leans over to the reacting Al. ", "r²SCAN+rVV10": 0.54, "HSE06-D3(BJ)": 0.36, "rev-vdW-DF2": 0.54, "RPBE": 0.76, "ωB97M-V": 0.49}, {"member": "GaF₃", "note": "[surface] + HI → [Ga with 1 I] + HF.", "r²SCAN+rVV10": -0.36, "HSE06-D3(BJ)": -0.49, "rev-vdW-DF2": -0.4, "RPBE": -0.06, "ωB97M-V": -0.36}], "agreement": {"margin": 0.03, "all methods but RPBE": {"on_each_member's_sign": {"agree": 2, "disagree": 0}, "on_each_pair's_order": {"agree": 1, "disagree": 0}}, "all methods": {"on_each_member's_sign": {"agree": 2, "disagree": 0}, "on_each_pair's_order": {"agree": 1, "disagree": 0}}, "HSE06-D3(BJ) against r²SCAN+rVV10": {"on_each_member's_sign": {"agree": 2, "disagree": 0}, "on_each_pair's_order": {"agree": 1, "disagree": 0}, "mean_difference": -0.155, "mean_absolute_difference_as_percent_of_the_mean_size": 34.4, "mean_absolute_difference_in_changes_between_members_as_percent_of_their_mean_size": 5.6}, "rev-vdW-DF2 against r²SCAN+rVV10": {"on_each_member's_sign": {"agree": 2, "disagree": 0}, "on_each_pair's_order": {"agree": 1, "disagree": 0}, "mean_difference": -0.02, "mean_absolute_difference_as_percent_of_the_mean_size": 4.4, "mean_absolute_difference_in_changes_between_members_as_percent_of_their_mean_size": 4.4}, "ωB97M-V against r²SCAN+rVV10": {"on_each_member's_sign": {"agree": 2, "disagree": 0}, "on_each_pair's_order": {"agree": 1, "disagree": 0}, "mean_difference": -0.025, "mean_absolute_difference_as_percent_of_the_mean_size": 5.6, "mean_absolute_difference_in_changes_between_members_as_percent_of_their_mean_size": 5.6}, "RPBE against r²SCAN+rVV10": {"on_each_member's_sign": {"agree": 2, "disagree": 0}, "on_each_pair's_order": {"agree": 1, "disagree": 0}, "mean_difference": 0.26, "mean_absolute_difference_as_percent_of_the_mean_size": 57.8, "mean_absolute_difference_in_changes_between_members_as_percent_of_their_mean_size": 8.9}}}, {"quantity": "the energy for the atom to leave with its ligands, in eV", "methods_and_checks": ["A model of a step in thermal atomic layer etching. Materials and reagents are varied systematically, so this pair needn't be a known or workable etch. Each value is the energy of its equation's right side less the left, so a large positive one is a very unfavourable step. What isn't in square brackets is a gas. Each gas is the one written molecule, though some would condense or form dimers, as those of Al and Ga do strongly. Plane-wave PAW DFT, with no zero-point terms. Learned potentials proposed the structures, r²SCAN+rVV10 converged them, and any other method is a single point on those. RPBE has no dispersion term, so can put a state that dispersion binds, as it does a large adsorbed molecule, far too high. This sort missed our check against the temperatures at which chlorosilanes and TiCl₄ begin to etch fluoride powders, which tests only an order. Over 17 cases, the energy of an atom's whole removal from one flat face in r²SCAN+rVV10 put 28 of 38 like pairs (74%) in the measured order, where the mark was 75% and chance gives 50%. Those cases rest on seven slabs, and no other ligand or sort of surface was tested. With two or more ligands on the atom, one search alone can miss a far lower form. "], "members": [{"member": "AlF₃", "note": "[Al with 1 I] → [vacancy] + AlF₂I. In r²SCAN+rVV10 the vacancy can heal by 0.7 eV. With 1 I, that I has taken the place of a neighbouring Al's terminal F, and only leans over to the reacting Al. ", "r²SCAN+rVV10": 5.48, "HSE06-D3(BJ)": 5.08, "rev-vdW-DF2": 4.56, "RPBE": 2.74, "ωB97M-V": 5.3}, {"member": "GaF₃", "note": "[Ga with 1 I] → [vacancy] + GaF₂I. In r²SCAN+rVV10 the vacancy can heal by 1.1 eV.", "r²SCAN+rVV10": 4.47, "HSE06-D3(BJ)": 4.0, "rev-vdW-DF2": 3.5, "RPBE": 1.71, "ωB97M-V": 4.27}], "agreement": {"margin": 0.03, "all methods but RPBE": {"on_each_member's_sign": {"agree": 2, "disagree": 0}, "on_each_pair's_order": {"agree": 1, "disagree": 0}}, "all methods": {"on_each_member's_sign": {"agree": 2, "disagree": 0}, "on_each_pair's_order": {"agree": 1, "disagree": 0}}, "HSE06-D3(BJ) against r²SCAN+rVV10": {"on_each_member's_sign": {"agree": 2, "disagree": 0}, "on_each_pair's_order": {"agree": 1, "disagree": 0}, "mean_difference": -0.435, "mean_absolute_difference_as_percent_of_the_mean_size": 8.7, "mean_absolute_difference_in_changes_between_members_as_percent_of_their_mean_size": 6.9}, "rev-vdW-DF2 against r²SCAN+rVV10": {"on_each_member's_sign": {"agree": 2, "disagree": 0}, "on_each_pair's_order": {"agree": 1, "disagree": 0}, "mean_difference": -0.945, "mean_absolute_difference_as_percent_of_the_mean_size": 19.0, "mean_absolute_difference_in_changes_between_members_as_percent_of_their_mean_size": 5.0}, "ωB97M-V against r²SCAN+rVV10": {"on_each_member's_sign": {"agree": 2, "disagree": 0}, "on_each_pair's_order": {"agree": 1, "disagree": 0}, "mean_difference": -0.19, "mean_absolute_difference_as_percent_of_the_mean_size": 3.8, "mean_absolute_difference_in_changes_between_members_as_percent_of_their_mean_size": 2.0}, "RPBE against r²SCAN+rVV10": {"on_each_member's_sign": {"agree": 2, "disagree": 0}, "on_each_pair's_order": {"agree": 1, "disagree": 0}, "mean_difference": -2.75, "mean_absolute_difference_as_percent_of_the_mean_size": 55.3, "mean_absolute_difference_in_changes_between_members_as_percent_of_their_mean_size": 2.0}}}, {"quantity": "the energy of the whole removal from this site, in eV", "methods_and_checks": ["A model of a step in thermal atomic layer etching. Materials and reagents are varied systematically, so this pair needn't be a known or workable etch. Each value is the energy of its equation's right side less the left, so a large positive one is a very unfavourable step. What isn't in square brackets is a gas. Each gas is the one written molecule, though some would condense or form dimers, as those of Al and Ga do strongly. Plane-wave PAW DFT, with no zero-point terms. Learned potentials proposed the structures, r²SCAN+rVV10 converged them, and any other method is a single point on those. RPBE has no dispersion term, so can put a state that dispersion binds, as it does a large adsorbed molecule, far too high. This sort missed our check against the temperatures at which chlorosilanes and TiCl₄ begin to etch fluoride powders, which tests only an order. Over 17 cases, the energy of an atom's whole removal from one flat face in r²SCAN+rVV10 put 28 of 38 like pairs (74%) in the measured order, where the mark was 75% and chance gives 50%. Those cases rest on seven slabs, and no other ligand or sort of surface was tested. With two or more ligands on the atom, one search alone can miss a far lower form. "], "members": [{"member": "AlF₃", "note": "[surface] + HI → [vacancy] + AlF₂I + HF. In r²SCAN+rVV10 the vacancy can heal by 0.7 eV.", "r²SCAN+rVV10": 6.01, "HSE06-D3(BJ)": 5.45, "rev-vdW-DF2": 5.1, "RPBE": 3.51, "ωB97M-V": 5.78}, {"member": "GaF₃", "note": "[surface] + HI → [vacancy] + GaF₂I + HF. In r²SCAN+rVV10 the vacancy can heal by 1.1 eV.", "r²SCAN+rVV10": 4.11, "HSE06-D3(BJ)": 3.51, "rev-vdW-DF2": 3.1, "RPBE": 1.64, "ωB97M-V": 3.9}], "agreement": {"margin": 0.03, "all methods but RPBE": {"on_each_member's_sign": {"agree": 2, "disagree": 0}, "on_each_pair's_order": {"agree": 1, "disagree": 0}}, "all methods": {"on_each_member's_sign": {"agree": 2, "disagree": 0}, "on_each_pair's_order": {"agree": 1, "disagree": 0}}, "HSE06-D3(BJ) against r²SCAN+rVV10": {"on_each_member's_sign": {"agree": 2, "disagree": 0}, "on_each_pair's_order": {"agree": 1, "disagree": 0}, "mean_difference": -0.58, "mean_absolute_difference_as_percent_of_the_mean_size": 11.5, "mean_absolute_difference_in_changes_between_members_as_percent_of_their_mean_size": 2.1}, "rev-vdW-DF2 against r²SCAN+rVV10": {"on_each_member's_sign": {"agree": 2, "disagree": 0}, "on_each_pair's_order": {"agree": 1, "disagree": 0}, "mean_difference": -0.96, "mean_absolute_difference_as_percent_of_the_mean_size": 19.0, "mean_absolute_difference_in_changes_between_members_as_percent_of_their_mean_size": 5.3}, "ωB97M-V against r²SCAN+rVV10": {"on_each_member's_sign": {"agree": 2, "disagree": 0}, "on_each_pair's_order": {"agree": 1, "disagree": 0}, "mean_difference": -0.22, "mean_absolute_difference_as_percent_of_the_mean_size": 4.3, "mean_absolute_difference_in_changes_between_members_as_percent_of_their_mean_size": 1.1}, "RPBE against r²SCAN+rVV10": {"on_each_member's_sign": {"agree": 2, "disagree": 0}, "on_each_pair's_order": {"agree": 1, "disagree": 0}, "mean_difference": -2.49, "mean_absolute_difference_as_percent_of_the_mean_size": 49.1, "mean_absolute_difference_in_changes_between_members_as_percent_of_their_mean_size": 1.6}}}, {"quantity": "the energy of the whole removal from the bulk crystal, in eV", "methods_and_checks": ["A model of a step in thermal atomic layer etching. Materials and reagents are varied systematically, so this pair needn't be a known or workable etch. Each value is the energy of its equation's right side less the left, so a large positive one is a very unfavourable step. What isn't in square brackets is a gas. Each gas is the one written molecule, though some would condense or form dimers, as those of Al and Ga do strongly. Plane-wave PAW DFT, with no zero-point terms. Learned potentials proposed the structures, r²SCAN+rVV10 converged them, and any other method is a single point on those. RPBE has no dispersion term, so can put a state that dispersion binds, as it does a large adsorbed molecule, far too high. This sort missed our check against the temperatures at which chlorosilanes and TiCl₄ begin to etch fluoride powders, which tests only an order. Over 17 cases, the energy of an atom's whole removal from one flat face in r²SCAN+rVV10 put 28 of 38 like pairs (74%) in the measured order, where the mark was 75% and chance gives 50%. Those cases rest on seven slabs, and no other ligand or sort of surface was tested. With two or more ligands on the atom, one search alone can miss a far lower form. "], "members": [{"member": "AlF₃", "note": "[Al's share of the crystal] + HI → AlF₂I + HF.", "r²SCAN+rVV10": 3.75, "HSE06-D3(BJ)": 3.35, "rev-vdW-DF2": 3.18, "RPBE": 2.09, "ωB97M-V": 3.58}, {"member": "GaF₃", "note": "[Ga's share of the crystal] + HI → GaF₂I + HF.", "r²SCAN+rVV10": 2.28, "HSE06-D3(BJ)": 1.81, "rev-vdW-DF2": 1.58, "RPBE": 0.5, "ωB97M-V": 2.11}], "agreement": {"margin": 0.03, "all methods but RPBE": {"on_each_member's_sign": {"agree": 2, "disagree": 0}, "on_each_pair's_order": {"agree": 1, "disagree": 0}}, "all methods": {"on_each_member's_sign": {"agree": 2, "disagree": 0}, "on_each_pair's_order": {"agree": 1, "disagree": 0}}, "HSE06-D3(BJ) against r²SCAN+rVV10": {"on_each_member's_sign": {"agree": 2, "disagree": 0}, "on_each_pair's_order": {"agree": 1, "disagree": 0}, "mean_difference": -0.435, "mean_absolute_difference_as_percent_of_the_mean_size": 14.4, "mean_absolute_difference_in_changes_between_members_as_percent_of_their_mean_size": 4.8}, "rev-vdW-DF2 against r²SCAN+rVV10": {"on_each_member's_sign": {"agree": 2, "disagree": 0}, "on_each_pair's_order": {"agree": 1, "disagree": 0}, "mean_difference": -0.635, "mean_absolute_difference_as_percent_of_the_mean_size": 21.1, "mean_absolute_difference_in_changes_between_members_as_percent_of_their_mean_size": 8.8}, "ωB97M-V against r²SCAN+rVV10": {"on_each_member's_sign": {"agree": 2, "disagree": 0}, "on_each_pair's_order": {"agree": 1, "disagree": 0}, "mean_difference": -0.17, "mean_absolute_difference_as_percent_of_the_mean_size": 5.6, "mean_absolute_difference_in_changes_between_members_as_percent_of_their_mean_size": 0.0}, "RPBE against r²SCAN+rVV10": {"on_each_member's_sign": {"agree": 2, "disagree": 0}, "on_each_pair's_order": {"agree": 1, "disagree": 0}, "mean_difference": -1.72, "mean_absolute_difference_as_percent_of_the_mean_size": 57.0, "mean_absolute_difference_in_changes_between_members_as_percent_of_their_mean_size": 8.2}}}, {"quantity": "the energy to take up the last ligand from another reagent, in eV", "methods_and_checks": ["A model of a step in thermal atomic layer etching. Materials and reagents are varied systematically, so this pair needn't be a known or workable etch. Each value is the energy of its equation's right side less the left, so a large positive one is a very unfavourable step. What isn't in square brackets is a gas. Each gas is the one written molecule, though some would condense or form dimers, as those of Al and Ga do strongly. Plane-wave PAW DFT, with no zero-point terms. Learned potentials proposed the structures, r²SCAN+rVV10 converged them, and any other method is a single point on those. RPBE has no dispersion term, so can put a state that dispersion binds, as it does a large adsorbed molecule, far too high. This sort missed our check against the temperatures at which chlorosilanes and TiCl₄ begin to etch fluoride powders, which tests only an order. Over 17 cases, the energy of an atom's whole removal from one flat face in r²SCAN+rVV10 put 28 of 38 like pairs (74%) in the measured order, where the mark was 75% and chance gives 50%. Those cases rest on seven slabs, and no other ligand or sort of surface was tested. With two or more ligands on the atom, one search alone can miss a far lower form. "], "members": [{"member": "AlF₃", "note": "[surface] + SiI₄ → [Al with 1 I] + SiFI₃. With 1 I, that I has taken the place of a neighbouring Al's terminal F, and only leans over to the reacting Al. ", "r²SCAN+rVV10": -0.03, "HSE06-D3(BJ)": -0.01, "rev-vdW-DF2": 0.04, "RPBE": 0.28, "ωB97M-V": -0.09}, {"member": "GaF₃", "note": "[surface] + SiI₄ → [Ga with 1 I] + SiFI₃.", "r²SCAN+rVV10": -0.93, "HSE06-D3(BJ)": -0.86, "rev-vdW-DF2": -0.9, "RPBE": -0.55, "ωB97M-V": -0.94}], "agreement": {"margin": 0.03, "all methods but RPBE": {"on_each_member's_sign": {"agree": 1, "disagree": 1}, "on_each_pair's_order": {"agree": 1, "disagree": 0}}, "all methods": {"on_each_member's_sign": {"agree": 1, "disagree": 1}, "on_each_pair's_order": {"agree": 1, "disagree": 0}}, "HSE06-D3(BJ) against r²SCAN+rVV10": {"on_each_member's_sign": {"agree": 1, "disagree": 0, "too_close_to_tell": 1}, "on_each_pair's_order": {"agree": 1, "disagree": 0}, "mean_difference": 0.045, "mean_absolute_difference_as_percent_of_the_mean_size": 9.4, "mean_absolute_difference_in_changes_between_members_as_percent_of_their_mean_size": 5.6}, "rev-vdW-DF2 against r²SCAN+rVV10": {"on_each_member's_sign": {"agree": 1, "disagree": 0, "too_close_to_tell": 1}, "on_each_pair's_order": {"agree": 1, "disagree": 0}, "mean_difference": 0.05, "mean_absolute_difference_as_percent_of_the_mean_size": 10.4, "mean_absolute_difference_in_changes_between_members_as_percent_of_their_mean_size": 4.4}, "ωB97M-V against r²SCAN+rVV10": {"on_each_member's_sign": {"agree": 1, "disagree": 0, "too_close_to_tell": 1}, "on_each_pair's_order": {"agree": 1, "disagree": 0}, "mean_difference": -0.035, "mean_absolute_difference_as_percent_of_the_mean_size": 7.3, "mean_absolute_difference_in_changes_between_members_as_percent_of_their_mean_size": 5.6}, "RPBE against r²SCAN+rVV10": {"on_each_member's_sign": {"agree": 1, "disagree": 0, "too_close_to_tell": 1}, "on_each_pair's_order": {"agree": 1, "disagree": 0}, "mean_difference": 0.345, "mean_absolute_difference_as_percent_of_the_mean_size": 71.9, "mean_absolute_difference_in_changes_between_members_as_percent_of_their_mean_size": 7.8}}}, {"quantity": "the energy of the whole removal from this site by that reagent, in eV", "methods_and_checks": ["A model of a step in thermal atomic layer etching. Materials and reagents are varied systematically, so this pair needn't be a known or workable etch. Each value is the energy of its equation's right side less the left, so a large positive one is a very unfavourable step. What isn't in square brackets is a gas. Each gas is the one written molecule, though some would condense or form dimers, as those of Al and Ga do strongly. Plane-wave PAW DFT, with no zero-point terms. Learned potentials proposed the structures, r²SCAN+rVV10 converged them, and any other method is a single point on those. RPBE has no dispersion term, so can put a state that dispersion binds, as it does a large adsorbed molecule, far too high. This sort missed our check against the temperatures at which chlorosilanes and TiCl₄ begin to etch fluoride powders, which tests only an order. Over 17 cases, the energy of an atom's whole removal from one flat face in r²SCAN+rVV10 put 28 of 38 like pairs (74%) in the measured order, where the mark was 75% and chance gives 50%. Those cases rest on seven slabs, and no other ligand or sort of surface was tested. With two or more ligands on the atom, one search alone can miss a far lower form. "], "members": [{"member": "AlF₃", "note": "[surface] + SiI₄ → [vacancy] + AlF₂I + SiFI₃. In r²SCAN+rVV10 the vacancy can heal by 0.7 eV.", "r²SCAN+rVV10": 5.44, "HSE06-D3(BJ)": 5.07, "rev-vdW-DF2": 4.6, "RPBE": 3.03, "ωB97M-V": 5.21}, {"member": "GaF₃", "note": "[surface] + SiI₄ → [vacancy] + GaF₂I + SiFI₃. In r²SCAN+rVV10 the vacancy can heal by 1.1 eV.", "r²SCAN+rVV10": 3.54, "HSE06-D3(BJ)": 3.14, "rev-vdW-DF2": 2.6, "RPBE": 1.16, "ωB97M-V": 3.33}], "agreement": {"margin": 0.03, "all methods but RPBE": {"on_each_member's_sign": {"agree": 2, "disagree": 0}, "on_each_pair's_order": {"agree": 1, "disagree": 0}}, "all methods": {"on_each_member's_sign": {"agree": 2, "disagree": 0}, "on_each_pair's_order": {"agree": 1, "disagree": 0}}, "HSE06-D3(BJ) against r²SCAN+rVV10": {"on_each_member's_sign": {"agree": 2, "disagree": 0}, "on_each_pair's_order": {"agree": 1, "disagree": 0}, "mean_difference": -0.385, "mean_absolute_difference_as_percent_of_the_mean_size": 8.6, "mean_absolute_difference_in_changes_between_members_as_percent_of_their_mean_size": 1.6}, "rev-vdW-DF2 against r²SCAN+rVV10": {"on_each_member's_sign": {"agree": 2, "disagree": 0}, "on_each_pair's_order": {"agree": 1, "disagree": 0}, "mean_difference": -0.89, "mean_absolute_difference_as_percent_of_the_mean_size": 19.8, "mean_absolute_difference_in_changes_between_members_as_percent_of_their_mean_size": 5.3}, "ωB97M-V against r²SCAN+rVV10": {"on_each_member's_sign": {"agree": 2, "disagree": 0}, "on_each_pair's_order": {"agree": 1, "disagree": 0}, "mean_difference": -0.22, "mean_absolute_difference_as_percent_of_the_mean_size": 4.9, "mean_absolute_difference_in_changes_between_members_as_percent_of_their_mean_size": 1.1}, "RPBE against r²SCAN+rVV10": {"on_each_member's_sign": {"agree": 2, "disagree": 0}, "on_each_pair's_order": {"agree": 1, "disagree": 0}, "mean_difference": -2.4, "mean_absolute_difference_as_percent_of_the_mean_size": 53.3, "mean_absolute_difference_in_changes_between_members_as_percent_of_their_mean_size": 1.6}}}]}